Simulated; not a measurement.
{"material": "amorphous Si₆₉B₃₁ oxide", "nominal_atomic_percent": {"B": 10.9, "O": 64.85, "Si": 24.25}, "how_its_cells_were_made": "The learned potential PET-MAD-S 1.6 cooled 6 melts of about 99 atoms (starting temperature 4400 to 4500 K) at 120 K/ps, with its pressure corrected to DFT's, to 45% of their starting temperature, and then to 300 K in a few ps. VASP, in r²SCAN+rVV10 without spin, then relaxed each glass's atoms and volume at 0 K. Springs kept the hot anions from pairing. So fast a quench leaves more disorder than a real glass has, and the composition may really crystallise or unmix.", "cell": "Number 6 of 6. One cell's values scatter about the glass's.", "atoms_in_the_cell": {"B": 10, "O": 63, "Si": 24}, "structure": {"method": "A learned potential's quench, last relaxed in r²SCAN+rVV10 by our DFT code.", "cubic_cell_side_angstrom": 11.066, "positions_angstrom": {"B": [[3.27, 7.51, 0.3], [2.58, 1.44, 2.1], [6.82, 9.85, 5.64], [7.28, 4.06, 10.38], [5.42, 7.31, 10.87], [4.98, 6.22, 3.37], [0.62, 2.62, 1.21], [2.44, 7.97, 6.92], [0.06, 9.93, 10.87], [3.75, 1.95, 4.23]], "O": [[4.37, 6.65, 0.35], [0.78, 1.51, 6.15], [7.83, 9.34, 4.88], [0.11, 5.22, 9.74], [0.8, 4.03, 5.54], [2.56, 7.62, 10.22], [7.12, 10.86, 6.52], [5.1, 8.42, 10.12], [10.34, 2.53, 1.3], [10.12, 8.55, 5.94], [7.59, 8.83, 9.54], [1.24, 3.28, 0.18], [6.43, 0.6, 2.54], [10.16, 6.38, 7.56], [2.3, 8.85, 7.96], [9.31, 3.94, 4.72], [7.18, 3.79, 6.43], [9.82, 9.08, 3.3], [3.78, 2.51, 9.73], [1.45, 5.73, 0.89], [2.96, 2.57, 5.14], [5.67, 10.54, 8.73], [4.24, 3.51, 1.25], [5.1, 2.15, 4.33], [6.71, 6.97, 0.07], [9.98, 10.4, 10.31], [9.25, 2.08, 6.53], [9.98, 10.98, 5.16], [5.44, 6.99, 4.42], [0.21, 4.76, 3.04], [4.78, 4.13, 7.91], [1.36, 7.29, 6.44], [8.6, 8.52, 0.92], [6.42, 10.28, 0.29], [2.98, 8.26, 1.4], [1.26, 10.0, 10.18], [2.67, 4.8, 9.62], [5.68, 1.64, 0.14], [3.29, 1.15, 3.22], [8.02, 0.47, 8.89], [10.28, 6.89, 1.79], [6.63, 3.13, 2.35], [10.5, 6.21, 5.01], [1.34, 1.99, 2.19], [6.06, 1.87, 7.76], [3.65, 6.27, 3.06], [8.2, 1.19, 0.66], [2.31, 3.19, 7.57], [9.94, 1.87, 9.85], [5.54, 9.41, 5.53], [6.23, 4.47, 0.07], [3.68, 7.76, 6.37], [7.64, 1.98, 4.49], [1.33, 7.22, 3.13], [3.14, 1.19, 0.87], [0.2, 7.87, 9.31], [8.45, 3.75, 11.01], [9.05, 6.69, 9.99], [3.47, 8.72, 3.97], [10.39, 0.14, 7.81], [5.79, 5.45, 2.61], [7.19, 3.95, 9.02], [0.03, 9.33, 1.03]], "Si": [[6.2, 9.59, 9.92], [4.17, 2.23, 0.2], [1.39, 4.77, 10.63], [8.06, 7.75, 10.67], [4.56, 8.21, 5.09], [6.43, 1.95, 3.44], [1.71, 2.82, 6.11], [10.37, 0.9, 6.38], [5.7, 4.21, 1.57], [6.28, 3.48, 7.77], [6.7, 0.66, 0.93], [1.62, 8.62, 9.41], [8.32, 2.99, 5.56], [10.81, 7.13, 6.27], [3.4, 3.68, 8.68], [0.56, 6.11, 2.21], [10.74, 4.68, 4.58], [10.41, 6.51, 9.15], [2.85, 7.67, 2.9], [9.6, 0.44, 9.18], [9.44, 9.49, 4.81], [9.22, 2.35, 0.16], [6.71, 0.43, 7.94], [9.94, 8.48, 1.81]]}}, "density": {"method": "The volume that VASP's r²SCAN+rVV10 gave after the learned potential's quench.", "known_error": "It was 4% from the measured density (root mean square) in 45 oxide glasses and dense films.", "g_per_cm3": 2.19}, "thermal_conductivity": {"method": "Calculated by the harmonic theory of Allen and Feldman, in r²SCAN+rVV10 without spin, by our plane-wave PAW DFT code. That relaxed the cell's atoms again at its volume, to 0.003 eV/Å, and found its force constants by perturbation theory, at 500 eV and Γ. They were interpolated to 4×4×4 wavevectors, with the long-ranged forces of the Born charges. A mode's diffusivity sums its couplings to the others by the heat flux, and we gave that sum's delta function a Gaussian's standard deviation of 1.7 meV, which is four spacings of the lower half of the modes. The modes have Bose–Einstein statistics, and the structure is frozen at every temperature. Anharmonicity, the long free paths of sound waves, any electrons' heat and a film's interfaces are left out.", "known_error": "It usually reads low, and it failed its check on films. For about 55 bulk oxide glasses at room temperature, it gave a median 0.8 of the measured value, and 0.65 to 1.1 for eight in ten. About a quarter of those were measured as diffusivities, which we multiplied by our own heat capacities. For 19 oxide and nitride films the median was 0.8 too, but that range was 0.5 to 1.6, and it predicted the changes between one laboratory's films no better than assuming none. In–Zn and In–Ga–Zn oxides read 0.45 to 0.75, and no oxide of Hf or Zr could be checked. Other temperatures are nearly unchecked, and the cold values can be much lower still, as Si₃N₄'s was at 100 K.", "at_300_k_w_per_m_k": 0.866, "along_x_y_and_z_at_300_k_w_per_m_k": [0.984, 0.597, 1.02], "by_temperature_w_per_m_k": {"100 K": 0.426, "150 K": 0.595, "200 K": 0.714, "250 K": 0.8, "300 K": 0.866, "400 K": 0.958, "500 K": 1.02, "600 K": 1.06}}, "dielectric_response": {"method": "Perturbation theory in r²SCAN+rVV10 by our DFT code, on a shifted 2×2×2 mesh, with the ions' part from the harmonic modes at Γ. One soft mode can dominate that part in a cell.", "known_error": "These weren't themselves checked against measurements. In 356 oxide cells both constants were a median 2% above those of a method in VASP, whose static constant erred by about 25% against measured oxides. That one was 1.6 to 1.8 times too high for five of nine films with much La or Zr, and only 0.4 to 0.6 of the four highest measured constants, those of Nb₂O₅, SrTa₂O₆, LaLuO₃ and a bismuth borate.", "electronic_dielectric_constant": 2.17, "static_dielectric_constant": 3.75, "mean_born_charges_e": {"B": 2.23, "O": -1.59, "Si": 3.24}}, "run_times": ["r²SCAN+rVV10 relaxation, perturbation theory with a field and Allen–Feldman sums in our DFT code (97 atoms): 370 s on 16 vCPUs (AMD EPYC)."]}